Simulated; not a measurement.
{"formula": "La2Ag3Al4Sn", "space_group": "P-4m2", "property": "orbital make-up of the electronic states", "method": {"name": "r²SCAN, with Löwdin's projections of the states", "program": "our DFT code", "known_error": "In our tests on 61 crystals, our DFT code and VASP agreed within 0.05 eV on a centre and 1 point on a share nine times in ten, but another choice of orbitals often changes a share by 10 to 60% of itself, and typically moves a centre by 0.1 eV, or by 0.3 for an early metal's d and 0.7 for a metal's p."}, "notes": ["Our DFT code projects the states on free atoms' orbitals, made orthogonal by Löwdin's method, and our own script averages over energy, so counts and shares are approximate.", "A shell's centre is the mean energy of the middle 80% of its filled states, over all its element's atoms, and its marks are the means around their 10% and 90% points. Its count includes its share of the bonds, so a formally empty shell has one too.", "Energies are from the Fermi level, and states are counted down to −12 eV, or −17 for La 5d, Al 3p, Sn 5s and Sn 5p. A shell may have gaps between its marks, so its centre is a mean and needn't be a level. Weight in a distant band can pull a mark far out, and the centre too.", "Densities of states are of both spins, and are converged to about 5%, except beside narrow peaks and in dips. Those at the Fermi level are averaged over about 0.1 eV, so beside a steep edge they take in its tail.", "The rest of the states lies in shells that aren't named, such as most elements' outer s, or in no orbital, as between the atoms. Most metals' empty p shells aren't projected on, so their neighbours' counts and shares take in part of that weight.", "The d shell of La is wide enough to take in part of the neighbours' states, so its weight in the filled states and at the Fermi level can be too high.", "The f shell of La is empty in the free atom, so its count is mixed in from other states, and its weight in the filled states and at the Fermi level depends much on the projection.", "These states are calculated without spin–orbit coupling, which would split Sn 5p."], "structure": {"cell": {"a": 4.453, "c": 11.025}, "sites": [["La", "2g", 0, 0.5, 0.2576], ["Ag", "1a", 0, 0, 0], ["Ag", "2g", 0, 0.5, 0.6252], ["Al", "1c", 0.5, 0.5, 0.5], ["Al", "1d", 0, 0, 0.5], ["Al", "2g", 0, 0.5, 0.8528], ["Sn", "1b", 0.5, 0.5, 0]], "relaxed_in": "r²SCAN", "starting_structure": "a calculated one from the Alexandria database"}, "values": {"filled_shells": {"La 5d": {"electrons_per_atom": 2.3, "centre_eV": -2.01, "lower_mark_eV": -6.1, "upper_mark_eV": -0.3}, "La 4f": {"electrons_per_atom": 0.1, "centre_eV": -1.62, "lower_mark_eV": -5.3, "upper_mark_eV": -0.2}, "Ag 4d": {"electrons_per_atom": 9.7, "centre_eV": -5.61, "lower_mark_eV": -6.4, "upper_mark_eV": -4.6}, "Al 3p": {"electrons_per_atom": 2.3, "centre_eV": -2.72, "lower_mark_eV": -6.7, "upper_mark_eV": -0.5}, "Sn 5s": {"electrons_per_atom": 1.2, "centre_eV": -8.18, "lower_mark_eV": -9.8, "upper_mark_eV": -3.3}, "Sn 5p": {"electrons_per_atom": 2.8, "centre_eV": -3.57, "lower_mark_eV": -6.8, "upper_mark_eV": -1.1}}, "states_at_the_fermi_level_per_eV_per_atom": 0.37, "mean_states_per_eV_per_atom_in_ranges_from_the_fermi_level": {"−1.5 to 0 eV": 0.51, "−0.3 to 0 eV": 0.4, "0 to 0.3 eV": 0.36, "0 to 1.5 eV": 0.38}, "shares_at_the_fermi_level_percent": {"La 5d": 41, "Al 3p": 33, "Sn 5p": 5, "Ag 4d": 5, "La 4f": 4, "Sn 5s": 1, "the rest": 12}, "states_at_the_fermi_level_per_eV_per_atom_of_its_element": {"La 5d": 0.76, "La 4f": 0.074, "Ag 4d": 0.06, "Al 3p": 0.3, "Sn 5s": 0.026, "Sn 5p": 0.19}}, "ground_state": {"method": "r²SCAN", "program": "our DFT code", "energy_above_hull_meV_per_atom": 54, "magnetic_order": "none"}, "notes_on_the_results": {"notes": ["Within 1.5 eV of the Fermi level the density of states, per eV and atom and averaged over about 0.1 eV, is highest (0.86) at the upper end of that range. Within 1.5 eV of the Fermi level it is lowest (0.24) at +0.90 eV."]}, "run_times": {"this_property": ["Our DFT code, r²SCAN single point with density of states (10 atoms, 256 k-points, 1,350-point k-mesh for the density of states): 32 s on 16 vCPUs (AMD EPYC)."]}}